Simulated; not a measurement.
{"formula": "Rb2MoO2F4", "space_group": "Ama2", "property": "point defect", "of": {"defect": "Nb on Mo's site"}, "method": {"name": "r²SCAN supercell at one k-point, searched from several starting structures in PBEsol, corrected for its size, and set against HSE06's band edges", "program": "VASP 6.6.1, with our DFT code for the band edges and the permittivity, and pydefect 0.10.1 for the correction", "known_error": "Twenty-four acceptors' levels were 0.26 eV from measured ones on average, and mostly too deep; formation energies were 0.5 eV off for Schottky and Frenkel pairs, nearly all in halides, and a like calculation of neutral oxygen vacancies was 0.8 eV off."}, "notes": ["Charges from +1 to −1 were calculated, in a supercell of 72 atoms whose images lie 10.4 Å apart. There, at one mean-value k-point, away from Γ, VASP relaxed nine defect structures with PBEsol, and then, with r²SCAN, the best at each charge that the defect held. A relaxation stops, often at its first step in the second functional, once it is predicted to gain under 4 meV more in the first or 8 meV in the second, and that gain is counted. One that runs out of steps may have up to 50 meV left. The size correction (after Kumagai and Oba) uses a static permittivity of 6.1 to 7.8 by axis.", "This Nb has no valence electron left to give once the defect's charge is −1, so at +1 the further holes are on the host's atoms. Only the nearest neighbours are listed, so longer bonds may be left out.", "The remaining notes are on the crystal's structure and ground state.", "In a wide-gap oxide of Ti, V, Nb, Ta, Mo or W, the gap in r²SCAN is typically 0 to 15% below the measured edge of absorption, by our tests."], "caution": "Some of these results are doubtful; see the notes after them.", "structure": {"cell": {"a": 7.06, "b": 14.106, "c": 6.044}, "sites": [["Rb", "4b", 0.25, 0.0475, 0], ["Rb", "4b", 0.25, 0.2282, 0.4877], ["Mo", "4b", 0.25, 0.385, 0.0106], ["O", "8c", 0.0619, 0.3839, 0.1918], ["F", "4b", 0.25, 0.018, 0.458], ["F", "4b", 0.25, 0.2475, 0.974], ["F", "8c", 0.0694, 0.378, 0.7449]], "relaxed_in": "r²SCAN", "starting_structure": "a calculated one from the Materials Project"}, "values": {"stable_charges": null, "transition_levels": null}, "ground_state": {"method": "r²SCAN", "program": "our DFT code", "energy_above_hull_meV_per_atom": 0, "magnetic_order": "none"}, "notes_on_the_results": {"notes": ["The band edges are HSE06's, by our DFT code, 5.1 eV apart. Aligned by the mean electrostatic potential, HSE06's valence-band top lies 0.81 eV below r²SCAN's, and its conduction-band bottom 0.44 eV above r²SCAN's, whose gap is 3.86 eV with the supercell's settings. Unless it is said below, a deep level stays put while those edges move, so its depth changes by that edge's shift.", "The defect's levels aren't settled, since at a charge of +1 and 0 a run didn't finish or didn't settle.", "The study goes on without counting those runs of the defect, so none of the numbers below is settled. As the Fermi level rises through the gap, the defect's charge goes from +1 to 0, then −1. (+1/0) lies 1.70 eV above the valence-band top and 3.42 eV below the conduction-band bottom. (0/−1) lies 2.48 eV above the valence-band top and 2.63 eV below the conduction-band bottom. A missing state could only deepen the acceptor level.", "At a charge of −1, it has 2 O at 1.81 Å and 4 F at 2.00 to 2.18 Å, where Mo had 2 O at 1.72 Å and 4 F at 1.90 to 2.05 Å. At a charge of 0, with one unpaired electron and 83% of the atoms' spin on two O, it has 2 O at 1.87 Å and 4 F at 1.95 to 2.05 Å, where Mo had 2 O at 1.72 Å and 4 F at 1.90 to 2.05 Å. At a charge of +1, it has 4 F at 1.91 to 1.95 Å and 2 O at 1.95 Å, where Mo had 2 O at 1.72 Å and 4 F at 1.90 to 2.05 Å, and lies 0.4 Å off the site, and two O have formed a bond of 1.49 Å.", "Formation energy, not settled: 2.66 eV with the Fermi level in mid-gap (1.04 eV at the valence-band top and 0.11 eV at the conduction-band bottom), under the conditions of growth that favour the defect most, with chemical potentials, counted from the elements at 0 K, of −7.97 eV for Nb and −5.42 eV for Mo, in equilibrium with O₂ gas at 1000 K and 1 bar, solid Rb₃Mo₂O₆F₃ (structure by analogy), solid Rb₃NbOF₆ (structure by analogy) and solid Rb₅Nb₃OF₁₈ from the Materials Project.", "At a charge of 0 the defect can capture an electron from the conduction-band bottom, which frees 2.63 eV. Its luminescence isn't settled, since its levels aren't, so these numbers are only for information. The atoms then move, by 4.5 amu^½ Å in mass-weighted distance, and give 1.56 eV to phonons, so the emission peaks at 1.07 eV. Of that relaxation, 0.47 eV is the correction for the cell's size, mostly for the ions' polarisation beyond it. The motion and its forces are only those within the cell. By the forces that set off that motion, the phonons' mean energy is 49 meV, and so the Huang–Rhys factor is 32. That makes the band 0.65 eV wide at half its height in the cold, and 0.76 eV at 300 K. The two states' parabolas cross 0.18 eV up, which is the classical barrier to capture without light. Any error in HSE06's gap passes into these energies.", "At a charge of +1, 0 and −1 at least one starting structure didn't settle, or rearranged the whole cell, and is left out. Where Nb has a partly filled d or f shell, its levels are less sure, since r²SCAN misplaces such a shell.", "Another form of this crystal is 1 meV per atom lower, so this one may be unstable to a distortion that this supercell can't hold."]}, "run_times": {"this_property": ["Our DFT code, r²SCAN single point (18 atoms, 36 k-points): 19 s on 4 vCPUs (Intel Xeon).", "Our DFT code, HSE06 single point with band energies (18 atoms, 3×3×3 k-mesh, bands at 2 k-points): 37 s on 16 vCPUs (AMD EPYC).", "Our DFT code, r²SCAN single point with band energies (18 atoms, 72 k-points, bands at 4 k-points): 32 s on 4 vCPUs (Intel Xeon).", "Our DFT code, r²SCAN DFPT Γ-point phonons, permittivity and Born charges with their ground state (18 atoms, 36 k-points, further k-points of its own for the field's response): 31 s on 16 vCPUs (AMD EPYC).", "pydefect, finite-size charge corrections, 8 runs: 2 to 3 s each on 4 vCPUs, summing to 20 s.", "Its runs, timed or not, include those on the perfect crystal, and any on an element, but not those behind its hull of competing phases."]}}